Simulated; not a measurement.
{"formula": "Ti3O", "space_group": "P-31c", "property": "orbital make-up of the electronic states", "method": {"name": "r²SCAN, with Löwdin's projections of the states", "program": "our DFT code", "known_error": "In our tests on 61 crystals, our DFT code and VASP agreed within 0.05 eV on a centre and 1 point on a share nine times in ten, but another choice of orbitals often changes a share by 10 to 60% of itself, and typically moves a centre by 0.1 eV, or by 0.3 for an early metal's d and 0.7 for a metal's p."}, "notes": ["Our DFT code projects the states on free atoms' orbitals, made orthogonal by Löwdin's method, and our own script averages over energy, so counts and shares are approximate.", "A shell's centre is the mean energy of the middle 80% of its filled states, over all its element's atoms, and its marks are the means around their 10% and 90% points. Its count includes its share of the bonds, so a formally empty shell has one too.", "What a shell has below the lowest energy that is counted, as in the 2s bands of N, O and F, is left out, so its count can be short.", "Energies are from the Fermi level, and states are counted down to −12 eV. A shell may have gaps between its marks, so its centre is a mean and needn't be a level. Weight in a distant band can pull a mark far out, and the centre too.", "Densities of states are of both spins, and are converged to about 5%, except beside narrow peaks and in dips. Those at the Fermi level are averaged over about 0.1 eV, so beside a steep edge they take in its tail.", "The rest of the states lies in shells that aren't named, such as most elements' outer s, or in no orbital, as between the atoms. Most metals' empty p shells aren't projected on, so their neighbours' counts and shares take in part of that weight.", "The remaining notes are on the crystal's structure and ground state.", "A real form can lie above another if it is made at high pressure or temperature. DFT can also misrank two forms, as r²SCAN puts rutile above anatase, and hcp Co above bcc."], "caution": "The crystal's structure or ground state is in some doubt; see the notes after the results.", "values": {"filled_shells": {"Ti 3d": {"electrons_per_atom": 2.8, "centre_eV": -1.48, "lower_mark_eV": -5.2, "upper_mark_eV": -0.5}, "O 2p": {"electrons_per_atom": 4.9, "centre_eV": -7.43, "lower_mark_eV": -8.0, "upper_mark_eV": -6.0}}, "states_at_the_fermi_level_per_eV_per_atom": 0.53, "mean_states_per_eV_per_atom_in_ranges_from_the_fermi_level": {"−1.5 to 0 eV": 0.92, "−0.3 to 0 eV": 0.43, "0 to 0.3 eV": 0.52, "0 to 1.5 eV": 0.91}, "shares_at_the_fermi_level_percent": {"Ti 3d": 92, "O 2p": 1, "the rest": 7}, "states_at_the_fermi_level_per_eV_per_atom_of_its_element": {"Ti 3d": 0.65, "O 2p": 0.019}}, "structure": {"cell": {"a": 5.133, "c": 9.468}, "sites": [["Ti", "12i", -0.0067, 0.3272, 0.6174], ["O", "2a", 0, 0, 0.25], ["O", "2c", "1/3", "2/3", 0.25]], "relaxed_in": "r²SCAN", "starting_structure": "a measured one from the Crystallography Open Database"}, "ground_state": {"method": "r²SCAN", "program": "our DFT code", "energy_above_hull_meV_per_atom": 6, "magnetic_order": "none"}, "notes_on_the_results": {"notes": ["Within 1.5 eV of the Fermi level the density of states, per eV and atom and averaged over about 0.1 eV, is highest (1.49) at −0.85 eV. It stays above half of that from −2.03 to −0.63 eV. Within 1.5 eV of the Fermi level it is lowest (0.39) at −0.45 eV.", "The remaining notes are on the crystal's structure and ground state.", "The crystal lies 6 meV per atom above another structure of this formula, one from our own calculations in space group Cmmm."]}, "run_times": {"this_property": ["Our DFT code, r²SCAN single point with density of states (16 atoms, 256 k-points, 1,575-point k-mesh for the density of states): 19 s on 16 vCPUs (AMD EPYC)."]}}